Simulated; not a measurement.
{"formula": "K2Mn(CO3)2", "space_group": "R-3m", "property": "band gap", "method": {"name": "HSE06, without phonons or spin–orbit coupling", "program": "dft"}, "notes": ["Whether the gap is direct is judged in the zone of the magnetic cell, which is twice as large as the crystal's primitive cell and folds its bands.", "Excitations within a partly filled d shell can absorb light far below this gap.", "The remaining notes are on the crystal's structure and ground state.", "r²SCAN+U can choose the wrong magnetic order, or give one to a crystal that really has none."], "values": {"band_gap_eV": 5.32, "gap_type": "direct", "least_direct_gap_eV": 5.32, "sizes_of_the_largest_moments_within_atomic_spheres_μB": {"Mn": 4.31}}, "structure": {"cell": {"a": 5.245, "c": 17.42}, "sites": [["K", "6c", 0, 0, 0.2103], ["Mn", "3a", 0, 0, 0], ["C", "6c", 0, 0, 0.4077], ["O", "18h", 0.1419, 0.8581, 0.5911]], "relaxed_in": "r²SCAN+U (U = 1.7 eV on Mn)", "starting_structure": "a calculated one from the Open Quantum Materials Database"}, "ground_state": {"method": "r²SCAN+U", "program": "dft", "energy_above_hull_meV_per_atom": 0, "band_gap_eV": 4.29, "magnetic_order": "antiferromagnetic"}, "notes_on_the_results": {"on_the_method": {"known_error": "We have no test on such salts of divalent manganese, and in our tests on ten ionic halides without moments, to which it gave 4 to 6 eV, HSE06 was 1.1 to 2.6 eV narrower than the measured band gap."}}, "run_times": {"this_property": ["HSE06 single point with band energies (22 atoms, 18 k-points, bands at 6 k-points, spin-polarised): 44 s on 16 vCPUs (Intel Xeon)."]}}